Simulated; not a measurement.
{"formula": "Ti4GeSi3", "space_group": "P2_1/m", "property": "orbital make-up of the electronic states", "method": {"name": "r²SCAN, with Löwdin's projections of the states", "program": "our DFT code", "known_error": "In our tests on 61 crystals, our DFT code and VASP agreed within 0.05 eV on a centre and 1 point on a share nine times in ten, but another choice of orbitals often changes a share by 10 to 60% of itself, and typically moves a centre by 0.1 eV, or by 0.3 for an early metal's d and 0.7 for a metal's p."}, "notes": ["Our DFT code projects the states on free atoms' orbitals, made orthogonal by Löwdin's method, and our own script averages over energy, so counts and shares are approximate.", "A shell's centre is the mean energy of the middle 80% of its filled states, over all its element's atoms, and its marks are the means around their 10% and 90% points. Its count includes its share of the bonds, so a formally empty shell has one too.", "Energies are from the Fermi level, and states are counted down to −17 eV. A shell may have gaps between its marks, so its centre is a mean and needn't be a level. Weight in a distant band can pull a mark far out, and the centre too.", "Densities of states are of both spins, and are converged to about 5%, except beside narrow peaks and in dips. Those at the Fermi level are averaged over about 0.1 eV, so beside a steep edge they take in its tail.", "The rest of the states lies in shells that aren't named, such as most elements' outer s, or in no orbital, as between the atoms. Most metals' empty p shells aren't projected on, so their neighbours' counts and shares take in part of that weight."], "values": {"filled_shells": {"Ti 3d": {"electrons_per_atom": 3.1, "centre_eV": -1.99, "lower_mark_eV": -5.5, "upper_mark_eV": -0.5}, "Ge 4s": {"electrons_per_atom": 1.3, "centre_eV": -9.73, "lower_mark_eV": -12.0, "upper_mark_eV": -5.3}, "Ge 4p": {"electrons_per_atom": 3.0, "centre_eV": -4.01, "lower_mark_eV": -8.0, "upper_mark_eV": -1.7}, "Si 3p": {"electrons_per_atom": 3.0, "centre_eV": -3.95, "lower_mark_eV": -8.1, "upper_mark_eV": -1.7}}, "states_at_the_fermi_level_per_eV_per_atom": 0.23, "mean_states_per_eV_per_atom_in_ranges_from_the_fermi_level": {"−1.5 to 0 eV": 0.54, "−0.3 to 0 eV": 0.3, "0 to 0.3 eV": 0.32, "0 to 1.5 eV": 0.72}, "shares_at_the_fermi_level_percent": {"Ti 3d": 85, "Si 3p": 6, "Ge 4p": 2, "the rest": 6}, "states_at_the_fermi_level_per_eV_per_atom_of_its_element": {"Ti 3d": 0.39, "Ge 4s": 0.003, "Ge 4p": 0.039, "Si 3p": 0.039}}, "structure": {"cell": {"a": 5.018, "b": 3.649, "c": 13.133, "beta": 90.07}, "sites": [["Ti", "2e", 0.1252, 0.25, 0.0842], ["Ti", "2e", 0.1288, 0.25, 0.5871], ["Ti", "2e", 0.3662, 0.25, 0.8399], ["Ti", "2e", 0.3715, 0.25, 0.3413], ["Ge", "2e", 0.847, 0.25, 0.7737], ["Si", "2e", 0.6423, 0.25, 0.0223], ["Si", "2e", 0.6446, 0.25, 0.5214], ["Si", "2e", 0.8465, 0.25, 0.2735]], "relaxed_in": "r²SCAN", "starting_structure": "an ordered model of a disordered alloy, made by putting other elements into a structure from the Materials Project or the Crystallography Open Database and relaxing it with the learned potential PET-OMat"}, "ground_state": {"method": "r²SCAN", "program": "our DFT code", "energy_above_hull_meV_per_atom": 14, "magnetic_order": "none"}, "notes_on_the_results": {"notes": ["Within 1.5 eV of the Fermi level the density of states, per eV and atom and averaged over about 0.1 eV, is highest (1.25) at +1.45 eV. Within 1.5 eV of the Fermi level it is lowest (0.21) at −0.05 eV."]}, "run_times": {"this_property": ["Our DFT code, r²SCAN single point with density of states (16 atoms, 210 k-points, 1,170-point k-mesh for the density of states): 47 s on 16 vCPUs (AMD EPYC)."]}}